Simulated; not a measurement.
{"formula": "YOF", "space_group": "P2_1/c", "property": "point defect", "of": {"defect": "Mg on Y's site"}, "method": {"name": "r²SCAN supercell at one k-point, searched from several starting structures in PBEsol, corrected for its size, and set against HSE06's band edges", "program": "VASP 6.6.1, with our DFT code for the band edges and the permittivity, and pydefect 0.10.1 for the correction", "known_error": "Twenty-four acceptors' levels were 0.26 eV from measured ones on average, and mostly too deep; formation energies were 0.5 eV off for Schottky and Frenkel pairs, nearly all in halides, and a like calculation of neutral oxygen vacancies was 0.8 eV off."}, "notes": ["Charges from +1 to −1 were calculated, in a supercell of 72 atoms whose images lie 10.2 Å apart. There, at one mean-value k-point, away from Γ, VASP relaxed eight defect structures with PBEsol, and then, with r²SCAN, the best at each charge that the defect held. A relaxation stops, often at its first step in the second functional, once it is predicted to gain under 4 meV more in the first or 8 meV in the second, and that gain is counted. One that runs out of steps may have up to 50 meV left. The size correction (after Kumagai and Oba) uses a static permittivity of 7.5 to 11.3 by axis.", "The remaining notes are on the crystal's structure and ground state.", "The gap in r²SCAN is typically 20 to 30% too narrow, by our tests."], "caution": "Some of these results are doubtful; see the notes after them.", "values": {"host_band_gap_eV": 6.66, "stable_charges": [0, -1], "transition_levels": [{"charges": "0/-1", "above_valence_band_eV": 1.21, "below_conduction_band_eV": 5.45}], "formation_energy_with_fermi_level_at_valence_band_top_eV": {"0": 2.61, "-1": 3.81}, "formation_energy_with_fermi_level_in_mid_gap_eV": 0.49, "growth_for_these_energies": {"favours_the_defect": "most", "chemical_potentials_from_elements_at_0_K_eV": {"Mg": -4.85, "Y": -8.18}, "in_equilibrium_with": ["O₂ gas at 1000 K and 1 bar", "solid MgF₂ from the Materials Project", "solid MgO from the Materials Project"]}, "unpaired_electrons": {"0": 1, "-1": 0}, "capture_of_a_carrier": {"charge_before": 0, "captures": "electron", "zero_phonon_line_eV": 5.45, "relaxation_energy_eV": 1.11, "mean_phonon_energy_meV": 54, "huang_rhys_factor": 20.7, "classical_barrier_to_nonradiative_capture_eV": 4.22, "emission_peak_if_radiative_eV": 4.34, "emission_width_at_300_K_eV": 0.65}}, "structure": {"cell": {"a": 5.607, "b": 5.502, "c": 5.596, "beta": 99.7}, "sites": [["Y", "4e", 0.1953, 0.0245, 0.2863], ["O", "4e", 0.036, 0.7478, 0.51], ["F", "4e", 0.4468, 0.1868, 0.6422]], "relaxed_in": "r²SCAN", "starting_structure": "a calculated one from the Alexandria database"}, "ground_state": {"method": "r²SCAN", "program": "our DFT code", "energy_above_hull_meV_per_atom": 6, "magnetic_order": "none"}, "notes_on_the_results": {"notes": ["Aligned by the mean electrostatic potential, HSE06's valence-band top lies 0.74 eV below r²SCAN's, and its conduction-band bottom 0.32 eV above r²SCAN's, whose gap is 5.60 eV with the supercell's settings. Unless it is said below, a deep level stays put while those edges move, so its depth changes by that edge's shift.", "At a charge of −1, it has 4 O at 2.09 to 2.28 Å and 2 F at 2.26 to 2.54 Å, where Y had 4 O at 2.23 to 2.28 Å and 3 F at 2.30 to 2.41 Å (of which 1 F is now 2.62 Å away). At a charge of 0, with one unpaired electron and 48% of the atoms' spin on one O, it has 4 O at 2.06 to 2.47 Å and 3 F at 2.08 to 2.46 Å, where Y had 4 O at 2.23 to 2.28 Å and 3 F at 2.30 to 2.41 Å.", "At a charge of 0 the defect can capture an electron from the conduction-band bottom, which frees 5.45 eV. The atoms then move, by 2.2 amu^½ Å in mass-weighted distance, and give 1.11 eV to phonons, so the emission peaks at 4.34 eV. Of that relaxation, 0.40 eV is the correction for the cell's size, mostly for the ions' polarisation beyond it. The motion and its forces are only those within the cell. By the forces that set off that motion, the phonons' mean energy is 54 meV, and so the Huang–Rhys factor is 21. That makes the band 0.58 eV wide at half its height in the cold, and 0.65 eV at 300 K. The two states' parabolas cross 4.2 eV up, which is the classical barrier to capture without light. Any error in HSE06's gap passes into these energies. Stiff modes rule the phonons' mean energy, so the Huang–Rhys factor is a lower bound. The electron is taken from its band's edge, though by this method it first traps itself in this crystal, by 0.60 eV, which would lower the zero-phonon line by as much. In our tests in GaN, this method's emission peaks were 0.15 to 0.9 eV too low.", "With the Fermi level at the valence-band top, the formation energy is 3.65 eV at a charge of +1. By these runs that charge is never stable, and in a larger cell the defect may not keep it.", "F₂ and O₂ are taken as no richer than at 1000 K and 1 bar, and all else is at 0 K. With the Fermi level less than 2.84 eV below the conduction-band bottom its energy is below zero, so it would form until it had pushed the Fermi level back.", "Only the nearest neighbours are listed, so longer bonds may be left out. HSE06 often makes so wide a gap too narrow, by a few tenths of an eV or, in the widest, by over 2 eV, so levels may lie further from one edge or both than is given, and one just inside the true gap may be missed. The edges' error also passes into the formation energies of charged states, and of those with a shallow or localised carrier.", "The remaining notes are on the crystal's structure and ground state.", "The crystal lies 6 meV per atom above another structure of this formula, a measured one (COD 2106385) in space group R-3m."]}, "run_times": {"this_property": ["Our DFT code, r²SCAN single point (12 atoms, 60 k-points): 8 s on 4 vCPUs (AMD EPYC).", "Our DFT code, HSE06 single point with band energies (12 atoms, 36 k-points, bands at 5 k-points): 42 s on 16 vCPUs (AMD EPYC).", "Our DFT code, r²SCAN single point with band energies (12 atoms, 126 k-points, bands at 4 k-points): 10 s on 4 vCPUs (AMD EPYC).", "Our DFT code, r²SCAN DFPT Γ-point phonons, permittivity and Born charges with their ground state (12 atoms, 60 k-points, further k-points of its own for the field's response): 19 s on 16 vCPUs (AMD EPYC).", "pydefect, finite-size charge corrections, 10 runs: 2 to 3 s each on 4 vCPUs, summing to 24 s.", "Its runs, timed or not, include those on the perfect crystal, and any on an element, but not those behind its hull of competing phases."]}}